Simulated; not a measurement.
{"formula": "Hf3Ir2In3", "space_group": "P-62m", "property": "relaxed structure and formation energy", "method": {"name": "r²SCAN", "program": "dft", "known_error": "On alloys and other crystals with few anions or none in our tests, it missed measured formation enthalpies by 0.05 eV per atom and volumes by 1.5% on average. Its competing phases and elements may have used any of our builds. Put on one zero, their energies agreed within 0.13 meV per atom in nine of ten, but about one magnetic run in fifty ended in another state."}, "notes": ["A learned potential took the relaxation's first steps, and DFT finished it. No distortion of lower symmetry was looked for, except any that an order of spins or orbitals brings, so the crystal may be unstable against one.", "The values with spin–orbit coupling rest on a further run, with no atom moved. All the others leave it out.", "The hull is built from a list of measured and predicted phases of these elements, in the same method. Most of those were relaxed by a learned potential and then loosely by DFT, which in a few left the potential's cell as it was.", "In our tests the cohesive energies of 22 transition metals missed by 0.4 eV per atom on average, and a compound carries its elements' errors in proportion.", "The states at the Fermi level are averaged over about 0.1 eV.", "The formation energy is relative to hcp Hf, fcc Ir and tetragonal In.", "Our list of phases has no other structure of this formula, so none was compared."], "structure": {"cell": {"a": 7.505, "c": 3.231}, "sites": [["Hf", "3f", 0.421, 0, 0], ["Ir", "2d", "1/3", "2/3", 0.5], ["In", "3g", 0.769, 0, 0.5]], "relaxed_in": "r²SCAN", "before_relaxation": {"source": "a calculated one from the Open Quantum Materials Database", "space_group": "P-62m", "cell": {"a": 7.52, "c": 3.265}, "sites": [["Hf", "3f", 0.4226, 0, 0], ["Ir", "2d", "1/3", "2/3", 0.5], ["In", "3g", 0.7687, 0, 0.5]]}}, "values": {"formation_energy_eV_per_atom": -0.691, "energy_above_hull_meV_per_atom": 0, "cohesive_energy_eV_per_atom": 5.76, "band_gap_eV": 0.0, "states_at_fermi_level_per_eV_per_atom": 0.3, "unenhanced_sommerfeld_coefficient_mJ_per_K2_per_mol_of_atoms": 0.7, "density_g_per_cm3": 13.32, "volume_Å3_per_atom": 19.7, "magnetic_order": "none", "formation_energy_with_spin_orbit_eV_per_atom": -0.693, "band_gap_with_spin_orbit_eV": 0.0, "states_at_fermi_level_with_spin_orbit_per_eV_per_atom": 0.29, "dimensions_of_bonding": 3, "is_polar": false, "nearest_neighbours_Å": {"Hf–Ir": 2.77, "Ir–In": 2.96}, "neighbours": {"Hf": "4 Ir at 2.77 Å, 6 In (2 at 3.07 and 4 at 3.18 Å) and 2 Hf at 3.23 Å", "Ir": "6 Hf at 2.77 Å, 3 In at 2.96 Å and 2 Ir at 3.23 Å", "In": "2 Ir at 2.96 Å, 4 In (2 at 3.00 and 2 at 3.23 Å) and 6 Hf (2 at 3.07 and 4 at 3.18 Å)"}, "lowest_mixture_of_other_formulas": [{"formula": "HfIr", "space_group": "Cmcm", "share_of_atoms": 0.5, "formation_energy_eV_per_atom": -1.053, "structure_is_by_analogy": true}, {"formula": "Hf2In5", "space_group": "P4/mbm", "share_of_atoms": 0.438, "formation_energy_eV_per_atom": -0.251, "structure_is_from": "the Materials Project"}, {"formula": "In", "share_of_atoms": 0.062}], "energy_above_that_mixture_meV_per_atom": -54}, "notes_on_the_results": {"notes": ["The relaxed crystal is itself among the listed phases, one from OQMD.", "No lower state came from starting with parallel spins."]}, "run_times": {"relaxation_and_ground_state": ["The learned potential PET-MAD, first guess at the structure, which DFT may not use (8 atoms): 14 s on 4 vCPUs (AMD EPYC).", "r²SCAN single point, 5 runs (8 atoms): from 11 s (275 k-points, light settings) to 26 s (735 k-points) on 4 vCPUs (AMD EPYC), summing to 93 s.", "r²SCAN relaxation (8 atoms, 300 k-points, 6 steps): 30 s on 4 vCPUs (AMD EPYC).", "r²SCAN relaxation (8 atoms, 735 k-points, 6 steps): 17 s on 16 vCPUs (AMD EPYC).", "r²SCAN single point with band energies (8 atoms, 324 k-points, bands at 144 k-points): 41 s on 4 vCPUs (AMD EPYC).", "r²SCAN single point with density of states (8 atoms, 144 k-points, 1,152-point k-mesh for the density of states): 23 s on 4 vCPUs (AMD EPYC).", "r²SCAN+SOC single point with density of states (8 atoms, 144 k-points, 1,152-point k-mesh for the density of states): 30 s on 16 vCPUs (AMD EPYC).", "Together these used 26 vCPU-minutes."]}}